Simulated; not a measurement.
{"series": "on α-cristobalite SiO₂(101) with 4.9 single silanols per nm²: Si(nPr)L₃ binds at O–H and loses L as HL", "what_changes": "the ligand L", "about": "These values are gathered from the members' own records, and the series may have further members that aren't given here. A pair of members is compared in the methods that have both. The methods disagree on it if two put it in opposite orders, each by more than any stated margin, and it's otherwise too close to tell if one is within that margin. Signs are counted likewise. A percentage is null where the mean size is within the margin. Agreement between methods doesn't show that they're right.", "quantities": [{"quantity": "the barrier from the lowest earlier minimum on the surface to the saddle, in eV", "methods_and_checks": [{"for": ["Cl"], "about": "Plane-wave PAW DFT on slabs in the DFT code, with no zero-point terms. A learned potential proposed the structures, r²SCAN+rVV10 converged them, and any other method is a single point on those. This sort of step missed our check against measurements. Against 4 measured apparent activation energies, of silanes with silica's OH and of water with Al–CH₃, with zero-point terms added, r²SCAN+rVV10 was off by 0.27 eV on average (31% of their mean size), and too low in 2. On the same structures the error was 0.26 eV (30%) in HSE06-D3(BJ), 0.28 eV (33%) in rev-vdW-DF2, 0.48 eV (56%) in RPBE. Of 5 differences over 0.3 eV between those cases, r²SCAN+rVV10 had the right sign in 3, and was off by 0.45 eV (55%) on average. One reference was measured in supercritical CO₂, and one is our slope through two measured rates. No barrier of a metal precursor, or on a nitride, was checked. As a rough test of energies, one molecule's ligand exchanges in r²SCAN+rVV10 released this share of a whole cycle's measured heat, which includes the film's condensation: 72% for Al₂O₃. RPBE has no dispersion term, so can put a state that dispersion binds, as it does a large adsorbed molecule, far too high. The methods' agreement is therefore also counted without it. A value “on a cluster” is a hybrid's on the slab, corrected to the named method on a cluster that is cut from it, and so isn't independent of that hybrid's."}, {"for": ["OMe"], "about": "Plane-wave PAW DFT on slabs in the DFT code, with no zero-point terms. A learned potential proposed the structures, r²SCAN+rVV10 converged them, and any other method is a single point on those. This sort of step missed our check against measurements. Against 4 measured apparent activation energies, of silanes with silica's OH and of water with Al–CH₃, with zero-point terms added, r²SCAN+rVV10 was off by 0.27 eV on average (31% of their mean size), and too low in 2. On the same structures the error was 0.26 eV (30%) in HSE06-D3(BJ), 0.28 eV (33%) in rev-vdW-DF2, 0.48 eV (56%) in RPBE. Of 5 differences over 0.3 eV between those cases, r²SCAN+rVV10 had the right sign in 3, and was off by 0.45 eV (55%) on average. One reference was measured in supercritical CO₂, and one is our slope through two measured rates. No barrier of a metal precursor, or on a nitride, was checked. As a rough test of energies, one molecule's ligand exchanges in r²SCAN+rVV10 released this share of a whole cycle's measured heat, which includes the film's condensation: 72% for Al₂O₃. RPBE has no dispersion term, so can put a state that dispersion binds, as it does a large adsorbed molecule, far too high. The methods' agreement is therefore also counted without it."}], "members": [{"member": "Cl", "note": "Its own record lists a doubt.", "r²SCAN+rVV10": 0.8, "CCSD(T) on a cluster": 0.9, "HSE06-D3(BJ)": 0.84, "rev-vdW-DF2": 0.82, "RPBE": 1.06, "ωB97M-V": 0.82}, {"member": "OMe", "note": "Its own record lists a doubt.", "r²SCAN+rVV10": 0.98, "HSE06-D3(BJ)": 1.09, "rev-vdW-DF2": 0.99, "RPBE": 1.85, "ωB97M-V": 1.11}], "agreement": {"margin": 0.03, "all methods but CCSD(T) on a cluster and RPBE": {"on_each_member's_sign": {"agree": 2, "disagree": 0}, "on_each_pair's_order": {"agree": 1, "disagree": 0}}, "all methods": {"on_each_member's_sign": {"agree": 2, "disagree": 0}, "on_each_pair's_order": {"agree": 1, "disagree": 0}}, "HSE06-D3(BJ) against r²SCAN+rVV10": {"on_each_member's_sign": {"agree": 2, "disagree": 0}, "on_each_pair's_order": {"agree": 1, "disagree": 0}, "mean_difference": 0.075, "mean_absolute_difference_as_percent_of_the_mean_size": 8.4, "mean_absolute_difference_in_changes_between_members_as_percent_of_their_mean_size": 38.9}, "rev-vdW-DF2 against r²SCAN+rVV10": {"on_each_member's_sign": {"agree": 2, "disagree": 0}, "on_each_pair's_order": {"agree": 1, "disagree": 0}, "mean_difference": 0.015, "mean_absolute_difference_as_percent_of_the_mean_size": 1.7, "mean_absolute_difference_in_changes_between_members_as_percent_of_their_mean_size": 5.6}, "ωB97M-V against r²SCAN+rVV10": {"on_each_member's_sign": {"agree": 2, "disagree": 0}, "on_each_pair's_order": {"agree": 1, "disagree": 0}, "mean_difference": 0.075, "mean_absolute_difference_as_percent_of_the_mean_size": 8.4, "mean_absolute_difference_in_changes_between_members_as_percent_of_their_mean_size": 61.1}, "RPBE against r²SCAN+rVV10": {"on_each_member's_sign": {"agree": 2, "disagree": 0}, "on_each_pair's_order": {"agree": 1, "disagree": 0}, "mean_difference": 0.565, "mean_absolute_difference_as_percent_of_the_mean_size": 63.5, "mean_absolute_difference_in_changes_between_members_as_percent_of_their_mean_size": 338.9}}}, {"quantity": "the largest rise on the whole way from the reactants to the products, any desorption included, in eV", "methods_and_checks": [{"for": ["Cl"], "about": "Plane-wave PAW DFT on slabs in the DFT code, with no zero-point terms. A learned potential proposed the structures, r²SCAN+rVV10 converged them, and any other method is a single point on those. This sort of step missed our check against measurements. Against 4 measured apparent activation energies, of silanes with silica's OH and of water with Al–CH₃, with zero-point terms added, r²SCAN+rVV10 was off by 0.27 eV on average (31% of their mean size), and too low in 2. On the same structures the error was 0.26 eV (30%) in HSE06-D3(BJ), 0.28 eV (33%) in rev-vdW-DF2, 0.48 eV (56%) in RPBE. Of 5 differences over 0.3 eV between those cases, r²SCAN+rVV10 had the right sign in 3, and was off by 0.45 eV (55%) on average. One reference was measured in supercritical CO₂, and one is our slope through two measured rates. No barrier of a metal precursor, or on a nitride, was checked. As a rough test of energies, one molecule's ligand exchanges in r²SCAN+rVV10 released this share of a whole cycle's measured heat, which includes the film's condensation: 72% for Al₂O₃. RPBE has no dispersion term, so can put a state that dispersion binds, as it does a large adsorbed molecule, far too high. The methods' agreement is therefore also counted without it. A value “on a cluster” is a hybrid's on the slab, corrected to the named method on a cluster that is cut from it, and so isn't independent of that hybrid's."}, {"for": ["OMe"], "about": "Plane-wave PAW DFT on slabs in the DFT code, with no zero-point terms. A learned potential proposed the structures, r²SCAN+rVV10 converged them, and any other method is a single point on those. This sort of step missed our check against measurements. Against 4 measured apparent activation energies, of silanes with silica's OH and of water with Al–CH₃, with zero-point terms added, r²SCAN+rVV10 was off by 0.27 eV on average (31% of their mean size), and too low in 2. On the same structures the error was 0.26 eV (30%) in HSE06-D3(BJ), 0.28 eV (33%) in rev-vdW-DF2, 0.48 eV (56%) in RPBE. Of 5 differences over 0.3 eV between those cases, r²SCAN+rVV10 had the right sign in 3, and was off by 0.45 eV (55%) on average. One reference was measured in supercritical CO₂, and one is our slope through two measured rates. No barrier of a metal precursor, or on a nitride, was checked. As a rough test of energies, one molecule's ligand exchanges in r²SCAN+rVV10 released this share of a whole cycle's measured heat, which includes the film's condensation: 72% for Al₂O₃. RPBE has no dispersion term, so can put a state that dispersion binds, as it does a large adsorbed molecule, far too high. The methods' agreement is therefore also counted without it."}], "members": [{"member": "Cl", "note": "Its own record lists a doubt.", "r²SCAN+rVV10": 0.8, "CCSD(T) on a cluster": 0.9, "HSE06-D3(BJ)": 0.84, "rev-vdW-DF2": 0.82, "RPBE": 1.32, "ωB97M-V": 0.82}, {"member": "OMe", "note": "Its own record lists a doubt.", "r²SCAN+rVV10": 0.98, "HSE06-D3(BJ)": 1.09, "rev-vdW-DF2": 0.99, "RPBE": 1.85, "ωB97M-V": 1.11}], "agreement": {"margin": 0.03, "all methods but CCSD(T) on a cluster and RPBE": {"on_each_member's_sign": {"agree": 2, "disagree": 0}, "on_each_pair's_order": {"agree": 1, "disagree": 0}}, "all methods": {"on_each_member's_sign": {"agree": 2, "disagree": 0}, "on_each_pair's_order": {"agree": 1, "disagree": 0}}, "HSE06-D3(BJ) against r²SCAN+rVV10": {"on_each_member's_sign": {"agree": 2, "disagree": 0}, "on_each_pair's_order": {"agree": 1, "disagree": 0}, "mean_difference": 0.075, "mean_absolute_difference_as_percent_of_the_mean_size": 8.4, "mean_absolute_difference_in_changes_between_members_as_percent_of_their_mean_size": 38.9}, "rev-vdW-DF2 against r²SCAN+rVV10": {"on_each_member's_sign": {"agree": 2, "disagree": 0}, "on_each_pair's_order": {"agree": 1, "disagree": 0}, "mean_difference": 0.015, "mean_absolute_difference_as_percent_of_the_mean_size": 1.7, "mean_absolute_difference_in_changes_between_members_as_percent_of_their_mean_size": 5.6}, "ωB97M-V against r²SCAN+rVV10": {"on_each_member's_sign": {"agree": 2, "disagree": 0}, "on_each_pair's_order": {"agree": 1, "disagree": 0}, "mean_difference": 0.075, "mean_absolute_difference_as_percent_of_the_mean_size": 8.4, "mean_absolute_difference_in_changes_between_members_as_percent_of_their_mean_size": 61.1}, "RPBE against r²SCAN+rVV10": {"on_each_member's_sign": {"agree": 2, "disagree": 0}, "on_each_pair's_order": {"agree": 1, "disagree": 0}, "mean_difference": 0.695, "mean_absolute_difference_as_percent_of_the_mean_size": 78.1, "mean_absolute_difference_in_changes_between_members_as_percent_of_their_mean_size": 194.4}}}, {"quantity": "the saddle's energy from the gas, in eV", "methods_and_checks": [{"for": ["Cl"], "about": "Plane-wave PAW DFT on slabs in the DFT code, with no zero-point terms. A learned potential proposed the structures, r²SCAN+rVV10 converged them, and any other method is a single point on those. This sort of step missed our check against measurements. Against 4 measured apparent activation energies, of silanes with silica's OH and of water with Al–CH₃, with zero-point terms added, r²SCAN+rVV10 was off by 0.27 eV on average (31% of their mean size), and too low in 2. On the same structures the error was 0.26 eV (30%) in HSE06-D3(BJ), 0.28 eV (33%) in rev-vdW-DF2, 0.48 eV (56%) in RPBE. Of 5 differences over 0.3 eV between those cases, r²SCAN+rVV10 had the right sign in 3, and was off by 0.45 eV (55%) on average. One reference was measured in supercritical CO₂, and one is our slope through two measured rates. No barrier of a metal precursor, or on a nitride, was checked. As a rough test of energies, one molecule's ligand exchanges in r²SCAN+rVV10 released this share of a whole cycle's measured heat, which includes the film's condensation: 72% for Al₂O₃. RPBE has no dispersion term, so can put a state that dispersion binds, as it does a large adsorbed molecule, far too high. The methods' agreement is therefore also counted without it. A value “on a cluster” is a hybrid's on the slab, corrected to the named method on a cluster that is cut from it, and so isn't independent of that hybrid's."}, {"for": ["OMe"], "about": "Plane-wave PAW DFT on slabs in the DFT code, with no zero-point terms. A learned potential proposed the structures, r²SCAN+rVV10 converged them, and any other method is a single point on those. This sort of step missed our check against measurements. Against 4 measured apparent activation energies, of silanes with silica's OH and of water with Al–CH₃, with zero-point terms added, r²SCAN+rVV10 was off by 0.27 eV on average (31% of their mean size), and too low in 2. On the same structures the error was 0.26 eV (30%) in HSE06-D3(BJ), 0.28 eV (33%) in rev-vdW-DF2, 0.48 eV (56%) in RPBE. Of 5 differences over 0.3 eV between those cases, r²SCAN+rVV10 had the right sign in 3, and was off by 0.45 eV (55%) on average. One reference was measured in supercritical CO₂, and one is our slope through two measured rates. No barrier of a metal precursor, or on a nitride, was checked. As a rough test of energies, one molecule's ligand exchanges in r²SCAN+rVV10 released this share of a whole cycle's measured heat, which includes the film's condensation: 72% for Al₂O₃. RPBE has no dispersion term, so can put a state that dispersion binds, as it does a large adsorbed molecule, far too high. The methods' agreement is therefore also counted without it."}], "members": [{"member": "Cl", "note": "Its own record lists a doubt.", "r²SCAN+rVV10": 0.19, "CCSD(T) on a cluster": 0.25, "HSE06-D3(BJ)": 0.13, "rev-vdW-DF2": 0.28, "RPBE": 1.32, "ωB97M-V": 0.18}, {"member": "OMe", "note": "Its own record lists a doubt.", "r²SCAN+rVV10": -0.1, "HSE06-D3(BJ)": -0.03, "rev-vdW-DF2": -0.01, "RPBE": 1.77, "ωB97M-V": 0.05}], "agreement": {"margin": 0.03, "all methods but CCSD(T) on a cluster and RPBE": {"on_each_member's_sign": {"agree": 1, "disagree": 1}, "on_each_pair's_order": {"agree": 1, "disagree": 0}}, "all methods": {"on_each_member's_sign": {"agree": 1, "disagree": 1}, "on_each_pair's_order": {"agree": 0, "disagree": 1}}, "HSE06-D3(BJ) against r²SCAN+rVV10": {"on_each_member's_sign": {"agree": 1, "disagree": 0, "too_close_to_tell": 1}, "on_each_pair's_order": {"agree": 1, "disagree": 0}, "mean_difference": 0.005, "mean_absolute_difference_as_percent_of_the_mean_size": 44.8, "mean_absolute_difference_in_changes_between_members_as_percent_of_their_mean_size": 44.8}, "rev-vdW-DF2 against r²SCAN+rVV10": {"on_each_member's_sign": {"agree": 1, "disagree": 0, "too_close_to_tell": 1}, "on_each_pair's_order": {"agree": 1, "disagree": 0}, "mean_difference": 0.09, "mean_absolute_difference_as_percent_of_the_mean_size": 62.1, "mean_absolute_difference_in_changes_between_members_as_percent_of_their_mean_size": 0.0}, "ωB97M-V against r²SCAN+rVV10": {"on_each_member's_sign": {"agree": 1, "disagree": 1}, "on_each_pair's_order": {"agree": 1, "disagree": 0}, "mean_difference": 0.07, "mean_absolute_difference_as_percent_of_the_mean_size": 55.2, "mean_absolute_difference_in_changes_between_members_as_percent_of_their_mean_size": 55.2}, "RPBE against r²SCAN+rVV10": {"on_each_member's_sign": {"agree": 1, "disagree": 1}, "on_each_pair's_order": {"agree": 0, "disagree": 1}, "mean_difference": 1.5, "mean_absolute_difference_as_percent_of_the_mean_size": 1034.5, "mean_absolute_difference_in_changes_between_members_as_percent_of_their_mean_size": 255.2}}}, {"quantity": "the adsorption energy, in eV", "methods_and_checks": [{"for": ["Cl"], "about": "Plane-wave PAW DFT on slabs in the DFT code, with no zero-point terms. A learned potential proposed the structures, r²SCAN+rVV10 converged them, and any other method is a single point on those. This sort of step missed our check against measurements. Against 4 measured apparent activation energies, of silanes with silica's OH and of water with Al–CH₃, with zero-point terms added, r²SCAN+rVV10 was off by 0.27 eV on average (31% of their mean size), and too low in 2. On the same structures the error was 0.26 eV (30%) in HSE06-D3(BJ), 0.28 eV (33%) in rev-vdW-DF2, 0.48 eV (56%) in RPBE. Of 5 differences over 0.3 eV between those cases, r²SCAN+rVV10 had the right sign in 3, and was off by 0.45 eV (55%) on average. One reference was measured in supercritical CO₂, and one is our slope through two measured rates. No barrier of a metal precursor, or on a nitride, was checked. As a rough test of energies, one molecule's ligand exchanges in r²SCAN+rVV10 released this share of a whole cycle's measured heat, which includes the film's condensation: 72% for Al₂O₃. RPBE has no dispersion term, so can put a state that dispersion binds, as it does a large adsorbed molecule, far too high. The methods' agreement is therefore also counted without it. A value “on a cluster” is a hybrid's on the slab, corrected to the named method on a cluster that is cut from it, and so isn't independent of that hybrid's."}, {"for": ["OMe"], "about": "Plane-wave PAW DFT on slabs in the DFT code, with no zero-point terms. A learned potential proposed the structures, r²SCAN+rVV10 converged them, and any other method is a single point on those. This sort of step missed our check against measurements. Against 4 measured apparent activation energies, of silanes with silica's OH and of water with Al–CH₃, with zero-point terms added, r²SCAN+rVV10 was off by 0.27 eV on average (31% of their mean size), and too low in 2. On the same structures the error was 0.26 eV (30%) in HSE06-D3(BJ), 0.28 eV (33%) in rev-vdW-DF2, 0.48 eV (56%) in RPBE. Of 5 differences over 0.3 eV between those cases, r²SCAN+rVV10 had the right sign in 3, and was off by 0.45 eV (55%) on average. One reference was measured in supercritical CO₂, and one is our slope through two measured rates. No barrier of a metal precursor, or on a nitride, was checked. As a rough test of energies, one molecule's ligand exchanges in r²SCAN+rVV10 released this share of a whole cycle's measured heat, which includes the film's condensation: 72% for Al₂O₃. RPBE has no dispersion term, so can put a state that dispersion binds, as it does a large adsorbed molecule, far too high. The methods' agreement is therefore also counted without it."}], "members": [{"member": "Cl", "note": "Its own record lists a doubt.", "r²SCAN+rVV10": -0.61, "CCSD(T) on a cluster": -0.65, "HSE06-D3(BJ)": -0.71, "rev-vdW-DF2": -0.54, "RPBE": 0.26, "ωB97M-V": -0.65}, {"member": "OMe", "note": "Its own record lists a doubt.", "r²SCAN+rVV10": -1.08, "HSE06-D3(BJ)": -1.12, "rev-vdW-DF2": -1.0, "RPBE": -0.08, "ωB97M-V": -1.06}], "agreement": {"margin": 0.03, "all methods but CCSD(T) on a cluster and RPBE": {"on_each_member's_sign": {"agree": 2, "disagree": 0}, "on_each_pair's_order": {"agree": 1, "disagree": 0}}, "all methods": {"on_each_member's_sign": {"agree": 1, "disagree": 1}, "on_each_pair's_order": {"agree": 1, "disagree": 0}}, "HSE06-D3(BJ) against r²SCAN+rVV10": {"on_each_member's_sign": {"agree": 2, "disagree": 0}, "on_each_pair's_order": {"agree": 1, "disagree": 0}, "mean_difference": -0.07, "mean_absolute_difference_as_percent_of_the_mean_size": 8.3, "mean_absolute_difference_in_changes_between_members_as_percent_of_their_mean_size": 12.8}, "rev-vdW-DF2 against r²SCAN+rVV10": {"on_each_member's_sign": {"agree": 2, "disagree": 0}, "on_each_pair's_order": {"agree": 1, "disagree": 0}, "mean_difference": 0.075, "mean_absolute_difference_as_percent_of_the_mean_size": 8.9, "mean_absolute_difference_in_changes_between_members_as_percent_of_their_mean_size": 2.1}, "ωB97M-V against r²SCAN+rVV10": {"on_each_member's_sign": {"agree": 2, "disagree": 0}, "on_each_pair's_order": {"agree": 1, "disagree": 0}, "mean_difference": -0.01, "mean_absolute_difference_as_percent_of_the_mean_size": 3.6, "mean_absolute_difference_in_changes_between_members_as_percent_of_their_mean_size": 12.8}, "RPBE against r²SCAN+rVV10": {"on_each_member's_sign": {"agree": 1, "disagree": 1}, "on_each_pair's_order": {"agree": 1, "disagree": 0}, "mean_difference": 0.935, "mean_absolute_difference_as_percent_of_the_mean_size": 110.7, "mean_absolute_difference_in_changes_between_members_as_percent_of_their_mean_size": 27.7}}}, {"quantity": "the reaction energy, in eV", "methods_and_checks": [{"for": ["Cl"], "about": "Plane-wave PAW DFT on slabs in the DFT code, with no zero-point terms. A learned potential proposed the structures, r²SCAN+rVV10 converged them, and any other method is a single point on those. This sort of step missed our check against measurements. Against 4 measured apparent activation energies, of silanes with silica's OH and of water with Al–CH₃, with zero-point terms added, r²SCAN+rVV10 was off by 0.27 eV on average (31% of their mean size), and too low in 2. On the same structures the error was 0.26 eV (30%) in HSE06-D3(BJ), 0.28 eV (33%) in rev-vdW-DF2, 0.48 eV (56%) in RPBE. Of 5 differences over 0.3 eV between those cases, r²SCAN+rVV10 had the right sign in 3, and was off by 0.45 eV (55%) on average. One reference was measured in supercritical CO₂, and one is our slope through two measured rates. No barrier of a metal precursor, or on a nitride, was checked. As a rough test of energies, one molecule's ligand exchanges in r²SCAN+rVV10 released this share of a whole cycle's measured heat, which includes the film's condensation: 72% for Al₂O₃. RPBE has no dispersion term, so can put a state that dispersion binds, as it does a large adsorbed molecule, far too high. The methods' agreement is therefore also counted without it. A value “on a cluster” is a hybrid's on the slab, corrected to the named method on a cluster that is cut from it, and so isn't independent of that hybrid's."}, {"for": ["OMe"], "about": "Plane-wave PAW DFT on slabs in the DFT code, with no zero-point terms. A learned potential proposed the structures, r²SCAN+rVV10 converged them, and any other method is a single point on those. This sort of step missed our check against measurements. Against 4 measured apparent activation energies, of silanes with silica's OH and of water with Al–CH₃, with zero-point terms added, r²SCAN+rVV10 was off by 0.27 eV on average (31% of their mean size), and too low in 2. On the same structures the error was 0.26 eV (30%) in HSE06-D3(BJ), 0.28 eV (33%) in rev-vdW-DF2, 0.48 eV (56%) in RPBE. Of 5 differences over 0.3 eV between those cases, r²SCAN+rVV10 had the right sign in 3, and was off by 0.45 eV (55%) on average. One reference was measured in supercritical CO₂, and one is our slope through two measured rates. No barrier of a metal precursor, or on a nitride, was checked. As a rough test of energies, one molecule's ligand exchanges in r²SCAN+rVV10 released this share of a whole cycle's measured heat, which includes the film's condensation: 72% for Al₂O₃. RPBE has no dispersion term, so can put a state that dispersion binds, as it does a large adsorbed molecule, far too high. The methods' agreement is therefore also counted without it."}], "members": [{"member": "Cl", "note": "Its own record lists a doubt. In RPBE another of its products lies lower.", "r²SCAN+rVV10": -0.64, "HSE06-D3(BJ)": -0.73, "rev-vdW-DF2": -0.56, "RPBE": 0.18, "ωB97M-V": -0.7}, {"member": "OMe", "note": "Its own record lists a doubt. In RPBE another of its products lies lower.", "r²SCAN+rVV10": -0.96, "HSE06-D3(BJ)": -1.07, "rev-vdW-DF2": -0.87, "RPBE": 0.0, "ωB97M-V": -1.0}], "agreement": {"margin": 0.03, "all methods but RPBE": {"on_each_member's_sign": {"agree": 2, "disagree": 0}, "on_each_pair's_order": {"agree": 1, "disagree": 0}}, "all methods": {"on_each_member's_sign": {"agree": 0, "disagree": 1, "too_close_to_tell": 1}, "on_each_pair's_order": {"agree": 1, "disagree": 0}}, "HSE06-D3(BJ) against r²SCAN+rVV10": {"on_each_member's_sign": {"agree": 2, "disagree": 0}, "on_each_pair's_order": {"agree": 1, "disagree": 0}, "mean_difference": -0.1, "mean_absolute_difference_as_percent_of_the_mean_size": 12.5, "mean_absolute_difference_in_changes_between_members_as_percent_of_their_mean_size": 6.3}, "rev-vdW-DF2 against r²SCAN+rVV10": {"on_each_member's_sign": {"agree": 2, "disagree": 0}, "on_each_pair's_order": {"agree": 1, "disagree": 0}, "mean_difference": 0.085, "mean_absolute_difference_as_percent_of_the_mean_size": 10.6, "mean_absolute_difference_in_changes_between_members_as_percent_of_their_mean_size": 3.1}, "ωB97M-V against r²SCAN+rVV10": {"on_each_member's_sign": {"agree": 2, "disagree": 0}, "on_each_pair's_order": {"agree": 1, "disagree": 0}, "mean_difference": -0.05, "mean_absolute_difference_as_percent_of_the_mean_size": 6.2, "mean_absolute_difference_in_changes_between_members_as_percent_of_their_mean_size": 6.2}, "RPBE against r²SCAN+rVV10": {"on_each_member's_sign": {"agree": 0, "disagree": 1, "too_close_to_tell": 1}, "on_each_pair's_order": {"agree": 1, "disagree": 0}, "mean_difference": 0.89, "mean_absolute_difference_as_percent_of_the_mean_size": 111.2, "mean_absolute_difference_in_changes_between_members_as_percent_of_their_mean_size": 43.7}}}]}